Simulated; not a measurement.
{"formula": "Ge3O4", "space_group": "P4_2/mbc", "property": "point defect", "of": {"defect": "N on O's site", "site": ["O", "8h", 0.1023, 0.6203, 0]}, "method": {"name": "HSE06 supercell at one k-point, with the atoms held where r²SCAN left them after a search in PBEsol, and corrected for its size", "program": "VASP 6.6.1, with our DFT code for the band gap and the permittivities, and pydefect 0.10.1 for the correction", "known_error": "Only two deep acceptors' levels were checked, which were 0.06 and 0.13 eV deeper than measured; it binds localised holes less deeply than our study in r²SCAN, by up to 2 eV in the widest gaps."}, "notes": ["Only the nearest neighbours are listed, so longer bonds may be left out.", "The remaining notes are on the crystal's structure and ground state.", "The gap in r²SCAN is typically 20 to 30% too narrow, by our tests."], "caution": "Some of these results are doubtful; see the notes after them.", "values": {"host_band_gap_eV": 3.18, "stable_charges": [0, -1], "further_charges_may_be_stable": true, "transition_levels": [{"charges": "0/-1", "above_valence_band_eV": 0.59, "below_conduction_band_eV": 2.59}]}, "structure": {"cell": {"a": 8.042, "c": 5.641}, "sites": [["Ge", "4d", 0, 0.5, 0.25], ["Ge", "8h", 0.148, 0.1674, 0], ["O", "8g", 0.3317, 0.8317, 0.25], ["O", "8h", 0.1023, 0.6203, 0]], "relaxed_in": "r²SCAN", "starting_structure": "a guess, made by putting other elements into another crystal's structure, and relaxing or resizing it with learned potentials"}, "ground_state": {"method": "r²SCAN", "program": "our DFT code", "energy_above_hull_meV_per_atom": 100, "magnetic_order": "none"}, "notes_on_the_results": {"notes": ["Charges from +1 to −1 were calculated, in a supercell of 56 atoms whose images lie 9.8 Å apart. There, at one mean-value k-point, away from Γ, VASP relaxed ten defect structures with PBEsol, and then, with r²SCAN, the best at each charge that the defect held. A relaxation stops, often at its first step in the second functional, once it is predicted to gain under 4 meV more in the first or 8 meV in the second, and that gain is counted. One that runs out of steps may have up to 50 meV left. The size correction (after Kumagai and Oba) uses a static permittivity of 12.1 to 15.7 by axis. Of two sites it is on the one that is lowest at a charge of −1, by 0.47 eV in PBEsol. Its other charges were started only there, and on another site its levels may differ.", "VASP then ran HSE06 on two of the defect's structures and on the perfect cell, with the atoms held. Those are the states that were stable in r²SCAN or might become so, and the hybrid hasn't tested any other charge. The valence-band top is the perfect cell's highest level, moved by r²SCAN's step from its k-point to the true top, and the gap of 3.2 eV is HSE06's by our DFT code.", "As the Fermi level rises through the gap, the defect's charge goes from 0 to −1. (0/−1) lies 0.59 eV above the valence-band top and 2.59 eV below the conduction-band bottom. No positive state was found to be stable in the gap (but no starting structure put a second hole into the first one's distortion).", "Counting from the valence-band top, the study from r²SCAN's energies, in the same gap, has (0/−1) at 0.88 eV. That study's energy at a charge of 0 isn't plain r²SCAN's, whose self-interaction tends to spread a carrier. The trapped hole's energy is taken from its orbital, as calculated in the same structure without that carrier.", "At a charge of −1, it has 4 Ge at 1.91 to 2.19 Å, where O had 3 Ge at 1.90 to 2.04 Å. At a charge of 0, with one unpaired electron and 60% of the atoms' spin on one Ge and one N, it has 3 Ge at 1.86 to 1.92 Å, where O had 3 Ge at 1.90 to 2.04 Å.", "With self-interaction taken out, the study in r²SCAN traps a hole 0.88 eV from the valence-band top, at a charge of 0. Methods can differ by half an eV or more on such a carrier, even on one structure.", "HSE06 often makes so wide a gap too narrow, by a few tenths of an eV or, in the widest, by over 2 eV, so levels may lie further from one edge or both than is given, and one just inside the true gap may be missed.", "The remaining notes are on the crystal's structure and ground state.", "The crystal's relaxation began in space group Pbam with 28 atoms in the primitive cell, and ended within 0.03 Å of the higher symmetry of space group P4_2/mbc.", "Learned potentials relaxed some other structures of this formula and put them higher, and DFT didn't calculate them, so one may still be lower."]}, "run_times": {"this_property": ["Our DFT code, r²SCAN single point (28 atoms, 24 k-points): 12 s on 4 vCPUs (Intel Xeon).", "Our DFT code, HSE06 single point with band energies (28 atoms, 36 k-points, bands at 1 k-point): 1.7 min on 16 vCPUs (Intel Xeon).", "Our DFT code, r²SCAN single point with band energies (28 atoms, 54 k-points, bands at 4 k-points): 13 s on 4 vCPUs (Intel Xeon).", "Our DFT code, r²SCAN DFPT Γ-point phonons, permittivity and Born charges with their ground state (28 atoms, 48 k-points, further k-points of its own for the field's response): 97 s on 16 vCPUs (AMD EPYC).", "pydefect, finite-size charge corrections, 18 runs: 2 to 3 s each on 4 vCPUs (AMD EPYC), summing to 43 s.", "Its runs, timed or not, include those on the perfect crystal, and the semilocal search for the defect's structures."]}}